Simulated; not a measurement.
{"formula": "Hf3ZrRh2", "space_group": "P4/mmm", "property": "electric field gradients and quadrupole couplings", "method": {"name": "r²SCAN", "program": "dft", "known_error": "In our tests on 74 crystals, 83 quadrupole couplings of various elements lay typically 10% from the measured ones, and within 25% four times in five, though small ones can be far off."}, "notes": ["The gradients are for atoms at rest. Vzz is the tensor's principal value of largest size. A coupling is the size of eQVzz/h, for the isotope's tabulated quadrupole moment Q (Stone, IAEA, INDC(NDS)-0833, 2021). A site's number counts its element's sites in the structure's order.", "Spin–orbit coupling is left out, which can move the gradients at and beside Hf. In our tests it moved some heavy elements' by next to nothing, and Bi's in Bi₂Se₃ by over half."], "caution": "Some of these results are doubtful; see the notes after them.", "values": {"sites": {"Hf1": {"Vzz_1e21_V_per_m2": 5.91, "asymmetry": 0.0, "Vzz_axis": "along c", "isotope": "177Hf", "quadrupole_coupling_size_MHz": 482, "highest_NQR_line_MHz": 103}, "Hf2": {"Vzz_1e21_V_per_m2": 4.63, "asymmetry": 0.0, "Vzz_axis": "along c", "isotope": "177Hf", "quadrupole_coupling_size_MHz": 377, "highest_NQR_line_MHz": 80.9}, "Zr": {"Vzz_1e21_V_per_m2": 6.58, "asymmetry": 0.0, "isotope": "91Zr", "quadrupole_coupling_size_MHz": 28.0, "highest_NQR_line_MHz": 8.4}, "Rh": {"Vzz_1e21_V_per_m2": -2.99, "asymmetry": 0.0}}}, "structure": {"cell": {"a": 3.283, "c": 10.529}, "sites": [["Hf", "1a", 0, 0, 0], ["Hf", "2g", 0, 0, 0.3035], ["Zr", "1d", 0.5, 0.5, 0.5], ["Rh", "2h", 0.5, 0.5, 0.1475]], "relaxed_in": "r²SCAN", "starting_structure": "a calculated one from the Alexandria database"}, "ground_state": {"method": "r²SCAN", "program": "dft", "energy_above_hull_meV_per_atom": 29, "magnetic_order": "none"}, "notes_on_the_results": {"notes": ["At Zr and Rh, a coarser mesh of k-points may change the gradient by up to a quarter, or by 0.04 × 10²¹ V/m² where it is small.", "The remaining notes are on the crystal's structure and ground state.", "Another structure of this formula, one from OQMD in space group P4mm, lies 18 meV per atom below the crystal."]}, "run_times": {"this_property": ["r²SCAN single point with electric field gradients (6 atoms, 3,380 k-points): 15 s on 16 vCPUs (AMD EPYC).", "r²SCAN single point with electric field gradients (6 atoms, 1,568 k-points): 28 s on 4 vCPUs (AMD EPYC).", "Together these used 5.9 vCPU-minutes."]}}